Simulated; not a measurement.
{"formula": "Sr4AlGe3", "space_group": "Pmm2", "property": "optical response and colour of a metal", "method": {"name": "r²SCAN", "program": "dft", "known_error": "In our tests on 21 metals, its reflectance near 633 nm missed the measured one by 4 percentage points in the median, but by 19 to 28 in copper, TiN and AuAl₂, and in an earlier test by 38 in VN."}, "notes": ["The spectrum is that of independent particles, without local fields or spin–orbit coupling. The free electrons' damping isn't calculated, but taken as 0.1 eV. The transitions between bands are smeared by 0.1 eV, and their lifetimes, which would smooth peaks and dips, are left out.", "A reflectance is a flat surface's at normal incidence, and the colour is that of its mirror reflection in daylight. They and ε are means over polarisations. The film is free-standing and has that mean ε, and the sunlight is AM1.5G. The sphere is far smaller than the wavelength, and a value for a range is a mean over photon energy. The dip is the lowest clear local minimum from 390 to 750 nm, and its place is only rough.", "The lowest plasmon is taken as the first energy at which ε₁ rises through zero with an ε₂ under 2, or under 5 if that zero is sharp. The strongest peak of energy loss can lie far higher. Over 8 eV ε₁ often grazes zero, so the plasmon can be many eV wide, and another zero could have counted. Its energy hasn't been tested against measurement."], "values": {"unscreened_plasma_energy_of_free_electrons_eV": 2.18, "least_unscreened_plasma_energy_over_polarisations_eV": 0.5, "polarisation_of_plasmon_and_onset": "along b", "lowest_plasmon_eV": 11.74, "interband_onset_eV": null, "reflectance_percent": {"450 nm": 43, "550 nm": 42, "633 nm": 37, "650 nm": 37}, "permittivity_at_633_nm": {"ε1": 9.9, "ε2": 10}, "dip_in_reflectance": {"wavelength_nm": 410, "reflectance_percent": 40}, "interband_ε2": {"0.5 eV": 7.0, "0.75 eV": 8.2, "1 eV": 8.0, "1.25 eV": 9.4, "1.5 eV": 9.4, "2 eV": 11, "3 eV": 11, "5 eV": 5.6}, "colour_CIELAB": {"L*": 70, "a*": -5, "b*": -2, "C*": 5}, "sunlight_absorbed_by_an_opaque_piece_percent": 60, "daylight_through_a_10_nm_film_percent": 31, "width_of_hyperbolic_range_eV": 0.33, "absorption_of_a_small_sphere_in_water_um2_per_um3": {"400 to 700 nm": 13, "700 to 1350 nm": 5.8}, "mean_interband_ε2_from_800_to_2500_nm": 8.2}, "structure": {"cell": {"a": 4.252, "b": 4.834, "c": 11.62}, "sites": [["Sr", "1a", 0, 0, 0], ["Sr", "1b", 0, 0.5, 0.4882], ["Sr", "1c", 0.5, 0, 0.2676], ["Sr", "1d", 0.5, 0.5, 0.7725], ["Al", "1a", 0, 0, 0.6904], ["Ge", "1b", 0, 0.5, 0.2013], ["Ge", "1c", 0.5, 0, 0.5595], ["Ge", "1d", 0.5, 0.5, 0.065]], "relaxed_in": "r²SCAN", "starting_structure": "a guess, made by putting other elements into a structure that a learned potential had relaxed, and scaling its cell"}, "ground_state": {"method": "r²SCAN", "program": "dft", "energy_above_hull_meV_per_atom": 25, "magnetic_order": "none"}, "notes_on_the_results": {"notes": ["The free electrons' plasma energy is 2.18 eV (2.3 along a, 2.9 along b and 0.5 along c). The plasmon is given for light polarised along b, where the crystal conducts best. That polarisation's ε₁ first rises through zero at 1.01 eV, but with an ε₂ of 4.5 that is too damped to count as a plasmon. With such a loss a zero counts only if its width is under a fifth of its energy, and this one's width is 0.38 eV. The lowest zero that is sharp, or has little loss, is the plasmon at 11.74 eV.", "Up to 8 eV, the mean ε₂ of the transitions between bands has a local peak of 16 at 2.4 eV. For light polarised along b, the ε₂ of the transitions between bands is already over 1 at 0.3 eV, the lowest energy that is looked at, so no onset is given. A clear window, in which it stays under 1 just above the plasmon, is looked for only where the plasmon lies under 5 eV.", "At 633 nm, by axis, ε is 8.0 + 17i along a, 6.4 + 4.8i along b and 15 + 8.9i along c. Depending on the polarisation, it reflects 46% along a, 25% along b and 39% along c, a contrast of 21 points.", "Between 0.5 and 5 eV, a small sphere of it in water absorbs with its most prominent peak at 0.93 eV, where its cross-section for each volume is 7.7 μm² per μm³ and ε is −2.4 + 5.0i for the polarisation that absorbs most. By 5 eV that cross-section has risen further, to 86. The sphere's plasmon needs ε₁ near −3.5 and a small ε₂.", "From 0.3 eV, the lowest energy that is looked at, to 0.63 eV the crystal is hyperbolic: ε₁ is negative for one polarisation and positive for another, and in both larger in size than ε₂. The loss matters least at 0.52 eV, where ε is 1.0 + 8.5i along a, −23 + 13i along b and 19 + 7.4i along c. Its upper end is set by the negative ε₁, and just beyond it ε is −9.6 + 10i along b."]}, "run_times": {"this_property": ["r²SCAN single point with independent-particle optics (8 atoms, 252 k-points, 126-point k-mesh for the optics, 128 bands, k·p interpolation between the k-points): 75 s on 4 vCPUs (AMD EPYC)."]}}